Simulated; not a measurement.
{"formula": "Ba2MnSnO6", "space_group": "Fm-3m", "property": "Mössbauer parameters", "of": {"nucleus": "119Sn"}, "method": {"name": "r²SCAN", "program": "dft", "known_error": "In our tests its isomer shifts missed 27 measured ones by 0.12 mm/s on average, and its splittings were typically a quarter off, and too large for tin(II)."}, "notes": ["Those differ slightly, which adds to the error of any difference between the runs, and can by itself fail a check.", "The parameters are for atoms at rest. Velocities are for the γ ray of 23.87 keV. They are calculated without the U, on the structure and in the magnetic order that r²SCAN+U gave. The splitting has the sign of eQVzz, for the excited level's tabulated quadrupole moment Q of −132 mb (Stone, IAEA, INDC(NDS)-0833, 2021).", "The hyperfine field rests on the calculated magnetic order, leaves out its orbital and dipolar parts, and isn't given as a value. At Sb in Pd₂MnSb it was 15% too large (Phys. Rev. C 13, OSTI 7362589).", "The isomer shift is against CaSnO₃ or SnO₂, from the density at the nucleus by a straight line that is fitted to the measured shifts of 27 sites. How well it ranks similar crystals hasn't been tested.", "Spin–orbit coupling is left out, which can move the gradients at and beside Sn. In our tests it moved some heavy elements' by next to nothing, and Bi's in Bi₂Se₃ by over half.", "The gradients are those of the magnetic state, whose order, uneven filling of the orbitals or slight distortion can give a site a gradient or an asymmetry that the structure's symmetry forbids.", "The remaining notes are on the crystal's structure and ground state.", "In our tests on oxides, the gap in r²SCAN with a U missed measured ones by 0.5 eV on average, and was about as often too wide as too narrow.", "r²SCAN+U can choose the wrong magnetic order, or give one to a crystal that really has none."], "values": {"sites": {"Sn": {"isomer_shift_mm_per_s": 0.08, "quadrupole_splitting_mm_per_s": 0.0, "Vzz_1e21_V_per_m2": 0.012, "asymmetry": 0, "Vzz_axis": "along ⟨100⟩ (towards a neighbouring O)", "contact_hyperfine_field_T": null}}}, "structure": {"cell": {"a": 8.035}, "sites": [["Ba", "8c", 0.25, 0.25, 0.25], ["Mn", "4a", 0, 0, 0], ["Sn", "4b", 0.5, 0.5, 0.5], ["O", "24e", 0.2418, 0, 0]], "relaxed_in": "r²SCAN+U (U = 1.7 eV on Mn)", "starting_structure": "a calculated one from the Alexandria database"}, "ground_state": {"method": "r²SCAN+U", "program": "dft", "energy_above_hull_meV_per_atom": 71, "magnetic_order": "antiferromagnetic"}, "notes_on_the_results": {"notes": ["At Sn the calculation gives a contact hyperfine field of size 1.4 T.", "By Löwdin's projections, Sn's valence shell holds 0.75 s and 1.51 p electrons, of which the p orbital along the axis of Vzz holds 0.50 electrons, and the two across it 0.50 each on average. These counts move charge from anions to cations, so they compare only between sites with like neighbours, and to about 0.03 electron. In our tests an imbalance of under 0.2 electron followed the gradient poorly. In a few test crystals an s electron was worth about +3.6 mm/s of shift, and a p electron −0.4.", "The structure's symmetry would allow no gradient at Sn, but the magnetic order, or a distortion too slight to be shown, breaks that symmetry."]}, "run_times": {"this_property": ["r²SCAN single point (20 atoms, 36 k-points, spin-polarised): 13 s on 4 vCPUs (AMD EPYC).", "r²SCAN single point (20 atoms, 150 k-points, spin-polarised): 9 s on 16 vCPUs (AMD EPYC).", "r²SCAN single point with electric field gradients (20 atoms, 150 k-points, spin-polarised): 36 s on 16 vCPUs (AMD EPYC).", "r²SCAN single point (20 atoms, 150 k-points, spin-polarised): 26 s on 16 vCPUs (AMD EPYC).", "Together these used 20 vCPU-minutes."]}}